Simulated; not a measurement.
{"formula": "CeO2", "space_group": "Fm-3m", "property": "the band gap in the modified Becke–Johnson potential, a semilocal stand-in for a hybrid", "method": {"name": "the mBJ potential, starting from the crystal as relaxed in r²SCAN", "program": "VASP 6.6.1", "run_in": "mBJ", "in_general": "Tran and Blaha's potential (2009) is made for gaps. It is self-consistent on the ground state's structure and magnetic order, without spin–orbit coupling. In our tests against measured gaps, it erred by 0.2 eV without bias for 29 common s–p semiconductors, where r²SCAN was 0.55 too low. mBJ averaged 0.7 too low for wide-gap insulators, 0.4 for empty d shells and 1.3 for copper(I). Open d shells can be far off. VASP gives the potential and its levels, and our own scripts find the band edges.", "caveats": ["In an insulator, potentials of this kind put the f levels of Ce too near the Fermi level. So a real gap that involves them usually comes out too small, and is often missing where the shell holds electrons.", "The authors of mBJ fitted its two parameters to the measured band gaps of 23 solids, and this crystal may have been among them."]}, "notes": ["In an insulator, potentials of this kind put the f levels of Ce too near the Fermi level. So a real gap that involves them usually comes out too small, and is often missing where the shell holds electrons."], "structure": {"cell": {"a": 5.438}, "sites": [["Ce", "4a", 0, 0, 0], ["O", "8c", 0.25, 0.25, 0.25]], "relaxed_in": "r²SCAN", "starting_structure": "a measured one from the Crystallography Open Database"}, "values": {"band_gap_in_mBJ_in_eV": 2.02, "excess_of_the_least_direct_gap_over_the_band_gap_in_mBJ_in_eV": 0.08}, "notes_on_the_results": {"notes": ["Band gap in mBJ, by VASP, on the structure that r²SCAN gave: 2.02 eV, indirect, from a point near k = (0.53, 0.53, 0) to L. The least direct gap is 2.10 eV, at a point near k = (0.56, 0.56, 0). Here k is in the reciprocal axes of the conventional cell.", "The potential's strength c, which follows from the cell's mean of |∇ρ|/ρ, is 1.40. Becke and Johnson's own potential has c = 1.", "Band gap in r²SCAN itself, by our DFT code in the ground state: 2.20 eV, indirect, from a point near k = (0.53, 0.53, 0) to L."]}, "run_times": {"this_calculation": ["VASP, mBJ ground state and band-edge search (3 atoms, 6×6×6 k-mesh): 34 s on 16 vCPUs (AMD EPYC)."]}}